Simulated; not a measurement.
{"formula": "Sr2LaPt9", "space_group": "R-3m", "property": "orbital make-up of the electronic states", "method": {"name": "r²SCAN, with Löwdin's projections of the states", "program": "our DFT code", "known_error": "In our tests on 61 crystals, our DFT code and VASP agreed within 0.05 eV on a centre and 1 point on a share nine times in ten, but another choice of orbitals often changes a share by 10 to 60% of itself, and typically moves a centre by 0.1 eV, or by 0.3 for an early metal's d and 0.7 for a metal's p."}, "notes": ["Our DFT code projects the states on free atoms' orbitals, made orthogonal by Löwdin's method, and our own script averages over energy, so counts and shares are approximate.", "A shell's centre is the mean energy of the middle 80% of its filled states, over all its element's atoms, and its marks are the means around their 10% and 90% points. Its count includes its share of the bonds, so a formally empty shell has one too.", "Energies are from the Fermi level, and states are counted down to −12 eV, or −17 for La 5d. A shell may have gaps between its marks, so its centre is a mean and needn't be a level. Weight in a distant band can pull a mark far out, and the centre too.", "Densities of states are of both spins, and are converged to about 5%, except beside narrow peaks and in dips. Those at the Fermi level are averaged over about 0.1 eV, so beside a steep edge they take in its tail.", "The rest of the states lies in shells that aren't named, such as most elements' outer s, or in no orbital, as between the atoms. Most metals' empty p shells aren't projected on, so their neighbours' counts and shares take in part of that weight.", "The empty d shell of Sr is projected on for the shares, and not for the counts.", "The d shells of Sr and La are wide enough to take in part of the neighbours' states, so their weight in the filled states and at the Fermi level can be too high.", "The f shell of La is empty in the free atom, so its count is mixed in from other states, and its weight in the filled states and at the Fermi level depends much on the projection.", "These states are calculated without spin–orbit coupling, which would split Pt 5d."], "values": {"filled_shells": {"La 5d": {"electrons_per_atom": 2.0, "centre_eV": -3.41, "lower_mark_eV": -6.0, "upper_mark_eV": -0.9}, "La 4f": {"electrons_per_atom": 0.2, "centre_eV": -2.31, "lower_mark_eV": -4.9, "upper_mark_eV": -0.6}, "Pt 5d": {"electrons_per_atom": 9.1, "centre_eV": -3.25, "lower_mark_eV": -5.4, "upper_mark_eV": -1.2}}, "states_at_the_fermi_level_per_eV_per_atom": 0.61, "mean_states_per_eV_per_atom_in_ranges_from_the_fermi_level": {"−1.5 to 0 eV": 0.8, "−0.3 to 0 eV": 0.57, "0 to 0.3 eV": 0.67, "0 to 1.5 eV": 0.45}, "shares_at_the_fermi_level_percent": {"Pt 5d": 74, "Sr 4d": 5, "La 5d": 4, "La 4f": 1, "the rest": 17}, "states_at_the_fermi_level_per_eV_per_atom_of_its_element": {"Sr 4d": 0.17, "La 5d": 0.3, "La 4f": 0.059, "Pt 5d": 0.6}}, "structure": {"cell": {"a": 5.458, "c": 26.864}, "sites": [["Sr", "6c", 0, 0, 0.142], ["La", "3a", 0, 0, 0], ["Pt", "3b", 0, 0, 0.5], ["Pt", "6c", 0, 0, 0.3324], ["Pt", "18h", 0.1659, 0.8341, 0.2505]], "relaxed_in": "r²SCAN", "starting_structure": "a calculated one from the Alexandria database"}, "ground_state": {"method": "r²SCAN", "program": "our DFT code", "energy_above_hull_meV_per_atom": 12, "magnetic_order": "none"}, "notes_on_the_results": {"notes": ["Within 1.5 eV of the Fermi level the density of states, per eV and atom and averaged over about 0.1 eV, is highest (1.54) at −1.35 eV. Within 1.5 eV of the Fermi level it is lowest (0.25) at +0.80 eV."]}, "run_times": {"this_property": ["Our DFT code, r²SCAN single point with density of states, 2 runs (12 atoms, 8×8×8 k-mesh, 14×14×14 k-mesh for the density of states): 47 to 54 s each on 16 vCPUs (AMD EPYC).", "Of these, the runs added for the analysis of the shells (methods run: r²SCAN) used 14 vCPU-minutes.", "Of these, the runs added for the analysis of the Fermi level (methods run: r²SCAN) used 13 vCPU-minutes.", "A calculation may also rest on runs that weren't added for it."]}}